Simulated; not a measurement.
{"material": "Nb(110) on GaN(10−10) (wurtzite structure)", "family": "metal films on ceramics with which they would react", "design": {"metal": "Nb(110)", "substrate": "GaN(10-10)"}, "interface": "Nb(110) on GaN(10−10) (wurtzite structure)", "metal_structure": "bcc", "model": "A clean film on a clean face, at 0 K. It is strained to a common cell with at least six of its atoms to a layer, and never to a smaller one or a multiple of that, even where the two lattices match, so it usually meets the face at many different sites. The work of adhesion is the work to part them, or twice the metal's surface energy if that is less. The contact angle follows from it by the Young–Dupré equation.", "method": "r²SCAN+rVV10 with PAW at 450 eV, in the DFT code. The learned potential PET-MAD searched for the face's reconstruction and the film's placing, and DFT relaxed the lowest that it found, with the ceramic's lower half held and the film's outer layers rigid. There is no dipole correction. Each material's crystal and surface energy, and an insulator's band edges, were calculated once beforehand, and aren't among this design's timed runs.", "check_against_measurements": {"summary": "This method failed its check. On 45 pairs that would react, changes in the work of adhesion were 1.3 J/m² from those of liquid drops, mostly read at second hand, where 0.45 was allowed and predicting none gives 0.94. Under half of the large changes had the right sign. The drops' works were divided by 0.78, for temperature. A real drop lies on the products of its reaction, while this film lies on the unreacted crystal. The angle was not scored, and the height and any barrier are unchecked.", "properties": {}}, "work_of_adhesion_J_per_m2": 3.22, "work_to_part_J_per_m2": 3.22, "work_to_part_before_sides_relax_J_per_m2": 4.36, "work_to_part_by_PET_MAD_J_per_m2": 2.76, "given_back_as_sides_relax_J_per_m2": {"film": 0.3, "ceramic": 0.85}, "contact_angle_degrees": 73, "metal_surface_energy_J_per_m2": 2.48, "ceramic_surface_energy_mean_of_both_faces_J_per_m2": 2.07, "first_layer_above_highest_ceramic_atom_angstrom": 2.08, "first_layer_to_nearest_ceramic_atom": {"Nb–Ga": {"least_angstrom": 2.65, "mean_angstrom": 2.84, "film_atoms": 9, "film_atoms_near_the_least": 8, "near_means_within_angstrom": 0.35}, "Nb–N": {"least_angstrom": 2.04, "mean_angstrom": 2.72, "film_atoms": 9, "film_atoms_near_the_least": 4, "near_means_within_angstrom": 0.35}}, "in_the_top_angstrom_of_a_cell_of_the_bare_face": "2 N and 2 Ga", "area_angstrom2": 65.7, "film_principal_strains": [0.0102, -0.0587], "angle_as_laid_between_film_shortest_in_plane_bond_and_face_shortest_repeat_degrees": 11.5, "k_mesh": [5, 2, 1], "electron_barrier_with_HSE06_edges_eV": 1.15, "ceramic_HSE06_gap_on_its_mesh_eV": 3.25, "barrier_range_over_the_middle_atoms_eV": 0.52, "barrier_definition": "The bulk's HSE06 conduction edge, lined up on the electrostatic potential at the slab's middle atoms, less the slab's r²SCAN+rVV10 Fermi level. The range is the span of those atoms' line-ups. That span is between single sites of a thin, relaxed slab, and isn't the mean's error. In 173 test designs the innermost atoms alone moved the mean by at most about 0.25 eV.", "bulk_HSE06_and_r2SCAN_edges_seconds_on_16_CPUs": 12, "structure_relaxed_by_PET_MAD": {"cell_angstrom": [[0.0, 5.173, 0.0], [-12.705, 0.0, 0.0], [0.0, 0.0, 26.895]], "elements": ["Ga", "Ga", "Ga", "Ga", "N", "N", "N", "N", "Ga", "Ga", "Ga", "Ga", "N", "N", "N", "N", "Ga", "Ga", "Ga", "Ga", "N", "N", "N", "N", "Ga", "Ga", "Ga", "Ga", "N", "N", "N", "N", "Ga", "Ga", "Ga", "Ga", "N", "N", "N", "N", "Ga", "Ga", "Ga", "Ga", "N", "N", "N", "N", "Nb", "Nb", "Nb", "Nb", "Nb", "Nb", "Nb", "Nb", "Nb", "Nb", "Nb", "Nb", "Nb", "Nb", "Nb", "Nb", "Nb", "Nb", "Nb", "Nb", "Nb", "Nb", "Nb", "Nb", "Nb", "Nb", "Nb", "Nb", "Nb", "Nb", "Nb", "Nb", "Nb", "Nb", "Nb", "Nb"], "positions_angstrom": [[-9.53, 0.158, 5.717], [-6.354, 0.158, 5.717], [-3.177, 0.158, 5.717], [-0.001, 0.158, 5.717], [-9.53, 1.953, 5.5], [-6.354, 1.953, 5.5], [-3.178, 1.953, 5.5], [-0.002, 1.953, 5.5], [-7.942, 2.57, 6.298], [-4.766, 2.57, 6.298], [-1.59, 2.57, 6.298], [-11.118, 2.57, 6.298], [-7.942, 4.512, 6.34], [-4.765, 4.512, 6.34], [-1.589, 4.512, 6.34], [-11.118, 4.512, 6.34], [-7.941, 0.008, 8.232], [-4.764, 0.008, 8.232], [-1.588, 0.008, 8.232], [-11.117, 0.008, 8.232], [-7.941, 1.957, 8.232], [-4.764, 1.957, 8.232], [-1.588, 1.957, 8.232], [-11.117, 1.957, 8.232], [-9.528, 2.577, 9.114], [-6.354, 2.592, 9.104], [-3.177, 2.582, 9.118], [0.001, 2.571, 9.123], [-9.533, 4.528, 9.124], [-6.351, 4.542, 9.114], [-3.167, 4.539, 9.152], [-0.006, 4.529, 9.161], [-9.542, 5.164, 10.966], [-6.357, 5.21, 10.938], [-3.158, 5.174, 11.002], [-0.017, 5.138, 11.033], [-9.53, 1.922, 10.96], [-6.367, 1.972, 10.948], [-3.202, 1.96, 10.972], [-0.016, 1.915, 10.97], [-7.949, 2.536, 11.921], [-4.812, 2.567, 11.939], [-1.624, 2.512, 11.926], [-11.12, 2.484, 11.912], [-7.936, 4.538, 11.822], [-4.78, 4.595, 11.867], [-1.582, 4.561, 12.084], [-11.102, 4.49, 11.918], [-12.137, 6.492, 14.324], [-10.76, 4.238, 13.966], [-9.328, 7.005, 14.312], [-14.851, 5.7, 14.07], [-13.521, 3.577, 14.227], [-17.66, 5.014, 13.882], [-16.288, 7.934, 14.447], [-20.583, 4.622, 13.855], [-19.141, 7.352, 14.347], [-11.368, 7.839, 16.632], [-9.984, 5.53, 16.617], [-8.555, 3.214, 16.589], [-14.198, 7.224, 16.658], [-12.792, 4.951, 16.63], [-17.06, 6.594, 16.644], [-15.609, 4.334, 16.623], [-19.892, 6.045, 16.608], [-18.446, 3.74, 16.598], [-12.094, 6.364, 19.064], [-10.683, 4.065, 19.064], [-9.271, 6.938, 19.064], [-14.918, 5.789, 19.064], [-13.506, 3.49, 19.064], [-17.741, 5.214, 19.064], [-16.33, 8.088, 19.064], [-20.564, 4.639, 19.064], [-19.153, 7.513, 19.064], [-11.389, 7.8, 21.395], [-9.977, 5.502, 21.395], [-8.565, 3.202, 21.395], [-14.212, 7.226, 21.395], [-12.8, 4.927, 21.395], [-17.035, 6.651, 21.395], [-15.624, 4.352, 21.395], [-19.859, 6.076, 21.395], [-18.447, 3.777, 21.395]]}, "structure_relaxed_by_DFT": {"cell_angstrom": [[0.0, 5.173, 0.0], [-12.705, 0.0, 0.0], [0.0, 0.0, 26.895]], "elements": ["Ga", "Ga", "Ga", "Ga", "N", "N", "N", "N", "Ga", "Ga", "Ga", "Ga", "N", "N", "N", "N", "Ga", "Ga", "Ga", "Ga", "N", "N", "N", "N", "Ga", "Ga", "Ga", "Ga", "N", "N", "N", "N", "Ga", "Ga", "Ga", "Ga", "N", "N", "N", "N", "Ga", "Ga", "Ga", "Ga", "N", "N", "N", "N", "Nb", "Nb", "Nb", "Nb", "Nb", "Nb", "Nb", "Nb", "Nb", "Nb", "Nb", "Nb", "Nb", "Nb", "Nb", "Nb", "Nb", "Nb", "Nb", "Nb", "Nb", "Nb", "Nb", "Nb", "Nb", "Nb", "Nb", "Nb", "Nb", "Nb", "Nb", "Nb", "Nb", "Nb", "Nb", "Nb"], "positions_angstrom": [[-9.53, 0.158, 5.717], [-6.354, 0.158, 5.717], [-3.177, 0.158, 5.717], [-0.001, 0.158, 5.717], [-9.53, 1.953, 5.5], [-6.354, 1.953, 5.5], [-3.178, 1.953, 5.5], [-0.002, 1.953, 5.5], [-7.942, 2.57, 6.298], [-4.766, 2.57, 6.298], [-1.59, 2.57, 6.298], [-11.118, 2.57, 6.298], [-7.942, 4.512, 6.34], [-4.765, 4.512, 6.34], [-1.589, 4.512, 6.34], [-11.118, 4.512, 6.34], [-7.941, 0.008, 8.232], [-4.764, 0.008, 8.232], [-1.588, 0.008, 8.232], [-11.117, 0.008, 8.232], [-7.941, 1.957, 8.232], [-4.764, 1.957, 8.232], [-1.588, 1.957, 8.232], [-11.117, 1.957, 8.232], [-9.528, 2.573, 9.117], [-6.356, 2.59, 9.108], [-3.179, 2.578, 9.117], [0.002, 2.566, 9.125], [-9.531, 4.522, 9.11], [-6.35, 4.537, 9.104], [-3.167, 4.533, 9.14], [-0.006, 4.522, 9.145], [-9.538, 5.15, 10.964], [-6.353, 5.198, 10.94], [-3.155, 5.157, 11.003], [-0.011, 5.127, 11.023], [-9.528, 1.909, 10.94], [-6.375, 1.961, 10.932], [-3.209, 1.944, 10.951], [-0.013, 1.905, 10.958], [-7.955, 2.508, 11.942], [-4.827, 2.542, 11.944], [-1.631, 2.484, 11.918], [-11.11, 2.455, 11.927], [-7.932, 4.518, 11.815], [-4.771, 4.569, 11.86], [-1.574, 4.548, 12.065], [-11.103, 4.465, 11.897], [-12.127, 6.486, 14.3], [-10.749, 4.272, 13.954], [-9.326, 7.007, 14.313], [-14.848, 5.731, 14.065], [-13.522, 3.575, 14.186], [-17.664, 5.03, 13.887], [-16.271, 7.991, 14.37], [-20.573, 4.65, 13.854], [-19.126, 7.415, 14.338], [-11.382, 7.857, 16.606], [-9.975, 5.568, 16.59], [-8.556, 3.224, 16.571], [-14.195, 7.237, 16.627], [-12.79, 4.971, 16.607], [-17.024, 6.623, 16.602], [-15.604, 4.334, 16.594], [-19.862, 6.083, 16.576], [-18.434, 3.736, 16.577], [-12.085, 6.376, 18.994], [-10.673, 4.077, 18.994], [-9.262, 6.951, 18.994], [-14.908, 5.802, 18.994], [-13.496, 3.503, 18.994], [-17.732, 5.227, 18.994], [-16.32, 8.101, 18.994], [-20.555, 4.652, 18.994], [-19.143, 7.526, 18.994], [-11.379, 7.813, 21.324], [-9.967, 5.514, 21.324], [-8.556, 3.215, 21.324], [-14.202, 7.238, 21.324], [-12.791, 4.94, 21.324], [-17.026, 6.664, 21.324], [-15.614, 4.365, 21.324], [-19.849, 6.089, 21.324], [-18.437, 3.79, 21.324]]}, "notes_on_the_results": {"warnings": ["The ceramic's top, from which the height is taken, is at its highest N, and 0.23 Å above the bare face's. Of the atoms in its outer 1 Å, 1 of 8 N has risen by 0.23 Å, 4 of 8 Ga have risen by 0.31 to 0.34 Å and 1 of 8 Ga has sunk by 0.11 Å. The rest have kept their heights within 0.1 Å.", "By PET-MAD's energies of known phases, these two would react, by 0.56 eV an atom. This is their contact before any new phase has grown."]}, "run_times": ["search of a film's placings with PET-MAD (84 atoms): 52 s on 16 vCPUs (AMD EPYC).", "r²SCAN+rVV10 relaxation of a slab, 5 runs (36 to 84 atoms): 38 to 212 s each on 16 vCPUs (AMD EPYC, Intel Xeon).", "r²SCAN+rVV10 levels of a slab (84 atoms): 38 s on 16 vCPUs (AMD EPYC)."]}